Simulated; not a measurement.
{"formula": "Li2Se", "space_group": "Fm-3m", "property": "a structure, formation energy and energy above competing phases from up to four learned potentials", "method": {"name": "a look by learned potentials, starting from the crystal as relaxed in r²SCAN", "program": "UPET 0.3.1; MACE 0.3.16; ASE 3.30", "run_in": "the learned potential PET-MAD", "as_run": ["Learned potentials relaxed the crystal again, with its symmetry kept, so the structure and all values here come from their relaxations and not from DFT's. They give no moments and no gap. This is PET-MAD's structure."], "in_general": "Up to four learned potentials, and not DFT, relax the crystal, its elements and its likeliest competing phases: PET-MAD 1.6 and PET-OMATPES, which learned r²SCAN, and PET-OMat and MACE-MPA-0, which learned PBE. The first that suits it gives the values. None has dispersion or tells magnetic orders apart. For nine in ten dense, nonmagnetic crystals, volume was within 1% of r²SCAN's, and energy above competing phases within 25 meV per atom. ASE relaxes each structure, and our own scripts compare their energies. A gas is taken as a solid, with a fixed correction to r²SCAN's gas in the potentials that learned that functional."}, "notes": ["potential | learned from | space group | volume (Å³ per atom) | formation energy (eV per atom) | height above the lowest mixture (meV per atom)", "Fixed settings of the potentials' relaxations of a crystal and its competing phases, unless a run says otherwise: BFGS moves the atoms and the cell together, in steps of up to 0.15 Å, until the forces are under 0.003 eV/Å or ten energies in a row lie within 0.04 meV per atom. It stops after 300 steps, or fewer in a cell of over 20 atoms, and has then settled only if its energy moved by under 2 meV per atom in the last fifth of those steps."], "values": {"volume_in_a_learned_potential_at_its_own_relaxed_structure_in_Å³_per_atom": 17.86, "formation_energy_in_a_learned_potential_at_its_own_relaxed_structures_in_eV_per_atom": -1.435, "energy_above_competing_phases_in_a_learned_potential_at_its_own_relaxed_structures_in_meV_per_atom": -327}, "structure": {"cell": {"a": 5.985}, "sites": [["Li", "8c", 0.25, 0.25, 0.25], ["Se", "4a", 0, 0, 0]], "relaxed_in": "r²SCAN", "starting_structure": "a measured one from the Crystallography Open Database"}, "notes_on_the_results": {"notes": ["Learned potentials relaxed the crystal again, with its symmetry kept, so the structure and all values here come from their relaxations and not from DFT's. They give no moments and no gap. This is PET-MAD's structure.", "Relaxed Li₂Se: space group Fm-3m, 3 atoms in the primitive cell, 17.86 Å³ per atom, 2.88 g/cm³", "{\"group\": \"Fm-3m\", \"cell\": {\"a\": 5.985}, \"sites\": [[\"Li\", \"8c\", 0.25, 0.25, 0.25], [\"Se\", \"4a\", 0, 0, 0]]}", "Neighbours: Li has 4 Se at 2.59 Å [LiSe₄ tetrahedron]. Se has 8 Li at 2.59 Å [SeLi₈ cube]. The shortest Li–Li distance is 2.99 Å.", "PET-MAD | r²SCAN | Fm-3m | 17.86 | −1.435 | −327", "PET-OMATPES | r²SCAN | Fm-3m | 17.73 | −1.453 | −332", "PET-OMat | PBE | Fm-3m | 17.99 | −1.274 | −290", "MACE-MPA-0 | PBE | Fm-3m | 18.44 | −1.271 | −295", "Each potential's energies are on its own scale. It relaxed the elements too, and the listed phase that was likeliest to compete: one compound of another formula. In PET-MAD the energy above these competing phases is −327 meV per atom, which is the height above the mixture.", "In each potential, the lowest mixture is 89% Li₅Se₃ (structure by analogy, space group I4/mcm) and 11% elemental Li (space group Im-3m), by atoms.", "Relaxing the crystal took 0 steps in PET-MAD, 2 steps in PET-OMATPES, 2 steps in PET-OMat and 2 steps in MACE-MPA-0."]}, "run_times": {"this_calculation": ["The learned potentials MACE-MPA-0, PET-MAD, PET-OMat and PET-OMATPES, relaxation in each, 5 runs: from 20 s (1 atom) to 58 s (16 atoms) on 4 vCPUs (AMD EPYC), summing to 2.7 min."]}}